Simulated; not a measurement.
{"material": "amorphous Ta₅₉Hf₁₈Zr₁₈Si₅ oxide", "nominal_atomic_percent": {"Hf": 5.46, "O": 69.65, "Si": 1.52, "Ta": 17.91, "Zr": 5.46}, "how_its_cells_were_made": "The learned potential PET-MAD-S 1.6 cooled 6 melts of about 100 atoms (starting temperature 4200 to 4400 K) at 92 to 98 K/ps, with its pressure corrected to DFT's, to 45% of their starting temperature, and then to 300 K in a few ps. VASP, in r²SCAN+rVV10 without spin, then relaxed each glass's atoms and volume at 0 K. Springs kept the hot anions from pairing. So fast a quench leaves more disorder than a real glass has, and the composition may really crystallise or unmix.", "cells": 6, "density": {"method": "The volume that VASP's r²SCAN+rVV10 gave after the learned potential's quench.", "known_error": "It was 4% from the measured density (root mean square) in 45 oxide glasses and dense films.", "g_per_cm3": 7.27}, "thermal_conductivity": {"method": "Calculated by the harmonic theory of Allen and Feldman, in r²SCAN+rVV10 without spin, by our plane-wave PAW DFT code. That relaxed each cell's atoms again at its volume, to 0.003 eV/Å, and found its force constants by perturbation theory, at 500 eV and Γ. They were interpolated to 4×4×4 wavevectors, with the long-ranged forces of the Born charges. A mode's diffusivity sums its couplings to the others by the heat flux, and we gave that sum's delta function a Gaussian's standard deviation of 1.1 to 1.2 meV, which is four spacings of the lower half of the modes. The modes have Bose–Einstein statistics, and the structure is frozen at every temperature. Anharmonicity, the long free paths of sound waves, any electrons' heat and a film's interfaces are left out.", "known_error": "It usually reads low, and it failed its check on films. For about 55 bulk oxide glasses at room temperature, it gave a median 0.8 of the measured value, and 0.65 to 1.1 for eight in ten. About a quarter of those were measured as diffusivities, which we multiplied by our own heat capacities. For 19 oxide and nitride films the median was 0.8 too, but that range was 0.5 to 1.6, and it predicted the changes between one laboratory's films no better than assuming none. In–Zn and In–Ga–Zn oxides read 0.45 to 0.75, and no oxide of Hf or Zr could be checked. Other temperatures are nearly unchecked, and the cold values can be much lower still, as Si₃N₄'s was at 100 K.", "numerical_tests": "In tests on three to fourteen oxide cells each, other k-points, a higher cutoff or HSE06 moved the value at 300 K by under 2%. Twice the atoms moved Al₂O₃'s by 2%, and SiO₂'s by −1 ± 8%. VASP's force constants, with our own sum, agreed within 3% in two cells.", "cautions": ["Some of these results are doubtful; see the notes after them."], "at_300_k_w_per_m_k": 0.729, "its_standard_error_over_the_cells": 0.02, "by_cell_at_300_k_w_per_m_k": {"1": 0.674, "2": 0.729, "3": 0.715, "4": 0.768, "5": 0.717, "6": 0.773}, "thermal_diffusivity_at_300_k_mm2_per_s": 0.321, "by_temperature_w_per_m_k": {"100 K": 0.368, "150 K": 0.502, "200 K": 0.601, "250 K": 0.674, "300 K": 0.729, "400 K": 0.802, "500 K": 0.844, "600 K": 0.87}, "notes_on_the_results": {"cautions": ["In cell 3, some interpolated modes away from Γ are imaginary, and are left out."]}}, "minimum_thermal_conductivity": {"method": "Cahill and Pohl's formula, for comparison, with the speeds of sound from Voigt's averages of VASP's r²SCAN+rVV10 elastic constants. For those a learned potential proposed how the ions follow a strain.", "known_error": "For about 75 oxides and nitrides, the value at 300 K was a median 1.0 times the measured one, and 0.7 to 1.6 for eight in ten. Such cells' Young's moduli average about a fifth under the measured ones, so the speeds are probably a tenth low.", "longitudinal_and_transverse_speeds_km_per_s": [4.49, 2.37], "at_300_k_w_per_m_k": 0.83, "at_high_temperature_w_per_m_k": 0.91}, "thermodynamics": {"method": "Our harmonic sums over the same r²SCAN+rVV10 modes of our DFT code, at constant volume.", "known_error": "They weren't checked against measurements. They leave out anharmonicity, expansion, the glass transition and the configurational entropy.", "heat_capacity_j_per_g_k": {"100 K": 0.133, "150 K": 0.197, "200 K": 0.247, "250 K": 0.284, "300 K": 0.313, "400 K": 0.351, "500 K": 0.373, "600 K": 0.387}, "vibrational_entropy_at_300_k_j_per_k_and_mole_of_atoms": 19.8, "zero_point_energy_mev_per_atom": 72.1}, "vibrations": {"method": "Our sums over the same harmonic r²SCAN+rVV10 modes and Allen–Feldman diffusivities of our DFT code, with the cells pooled. A participation ratio is 1 where all atoms share a mode's energy equally.", "known_error": "They weren't checked against measurements. In four cells of various glasses, VASP's wavenumbers agreed within about 5 cm⁻¹ (root mean square). So small a cell describes the lowest band poorly, and overstates a localised mode's participation ratio.", "columns": ["per cent of the modes", "their mean diffusivity in mm²/s", "per cent of the conductivity at 300 K", "their mean participation ratio at Γ", "per cent of the infrared intensity at Γ, by the Born charges of every cell"], "by_wavenumber_per_cm": {"0 to 100": [10.1, 0.528, 22.4, 0.24, 0.8], "100 to 200": [17.8, 0.347, 25.0, 0.33, 4.4], "200 to 300": [16.3, 0.284, 17.4, 0.39, 12.7], "300 to 400": [13.7, 0.28, 12.9, 0.36, 17.4], "400 to 500": [12.3, 0.233, 8.4, 0.28, 14.6], "500 to 600": [8.8, 0.226, 4.9, 0.2, 16.0], "600 to 700": [7.8, 0.275, 4.3, 0.22, 15.1], "700 to 800": [4.6, 0.34, 2.5, 0.21, 9.0], "800 to 900": [4.3, 0.299, 1.6, 0.18, 5.4], "900 to 1000": [3.4, 0.179, 0.6, 0.11, 3.2], "1000 to 1100": [0.8, 0.054, 0.0, 0.03, 1.2], "1100 to 1200": [0.1, 0.054, 0.0, 0.02, 0.2]}}, "dielectric_response": {"method": "Perturbation theory in r²SCAN+rVV10 by our DFT code, on a shifted 2×2×2 mesh, with the ions' part from the harmonic modes at Γ. One soft mode can dominate that part in a cell, so these are medians over every cell.", "known_error": "These weren't themselves checked against measurements. In 356 oxide cells both constants were a median 2% above those of a method in VASP, whose static constant erred by about 25% against measured oxides. That one was 1.6 to 1.8 times too high for five of nine films with much La or Zr, and only 0.4 to 0.6 of the four highest measured constants, those of Nb₂O₅, SrTa₂O₆, LaLuO₃ and a bismuth borate.", "electronic_dielectric_constant": 4.2, "static_dielectric_constant": 18.3, "mean_born_charges_e": {"Hf": 5.25, "O": -2.44, "Si": 3.84, "Ta": 5.94, "Zr": 5.36}}, "run_times": ["r²SCAN+rVV10 relaxation, perturbation theory with a field and Allen–Feldman sums in our DFT code, 6 runs (99 to 102 atoms): 587 to 700 s each on 16 vCPUs (AMD EPYC)."]}